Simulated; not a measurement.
{"fragment": "HCOOH", "formula": "CH2O2", "covered_by": "PhEt*, 2 in the cell, or 1.3 a nm²", "abbreviations": {"PhEt": "ethylbenzene, C8H10"}, "face": "Ru(0001)", "about": "Part of a network of reactions for the thermal atomic layer deposition of Ru on itself. The slab was cut from the crystal at rev-vdW-DF2's lattice (a = 2.711, c = 4.276 Å), and is 6.4 Å thick, with its lowest 50% of atoms held. In rev-vdW-DF2's tests of this slab with Cl, CO and an adatom, a finer k-mesh than the energies' moved an energy of adsorption by up to 0.01 eV (0.5%), a wider cell (where the site was the same) by 0.01 eV (0.6%), and more held layers by 0.07 eV (3.3%), where the percentages are of those energies' mean size.", "method": "Plane-wave PAW DFT in our DFT code. rev-vdW-DF2 made the structures and vibrations, from starts that learned potentials proposed, and r²SCAN+rVV10, optB88-vdW and RPBE are single points on those structures. optB88-vdW is close kin to rev-vdW-DF2, so their agreement shows little. RPBE has no dispersion, so it binds large fragments too weakly, to the slab and to each other. A star marks what is adsorbed. Energies are electronic, with no zero-point energy unless they say so. PET-MAD ran with D3 dispersion. The slab is Ru100, with its lowest 50 atoms held, in a cell of 1.59 nm² by 25 Å, with a dipole correction. Its k-mesh is 2×2 shifted for structures and 3×3 shifted for energies, which are extrapolated from a Gaussian smearing of 0.2 eV. Each energy had a search for lower electronic states. rev-vdW-DF2's also tested for a magnet, and the other methods have spin only where it found one. In a bond or a structure the slab's atoms are marked (s) and the layer's (l), and z is from the slab's highest atom under the layer alone. Atoms count as bonded within 1.22 times the sum of their covalent radii plus 0.1 Å, and hollows of different stacking aren't told apart. Wavenumbers are with the slab held still, so by the reduced mass the stretch of a bond to one of its atoms is too low, by up to about half where that atom is much the lighter. The layer is held still too, so the stretch of a heavy atom's bond to one of its light atoms can be several times too low. The layer's copies are spectators, and whatever the equation names is added to them. Every structure has that same count, which stay whole on the slab but are arranged anew, and its energy is taken against the layer alone, as its own search arranged it, which needn't be the lowest way. What is added can squeeze the spectators into the rest of a small cell, which can cost more than on a wide face at this coverage. Only a metal atom that is added, bare or in a complex, may bond to spectators, and not if one of its ligands is their like. Any other bond to one counts as another species, and so as another step. Whether such a layer would form, or last at a process's temperature, isn't tested here.", "the_layer_alone_in_rev-vdW-DF2": {"copies_by_their_bonds": {"C to 1 Ru (×5)": 2}}, "known_errors": ["Against 9 binding energies of H, O and small molecules on Ru, Rh and Ir, derived from measurements, the mean absolute error was 0.33 eV (29% of the mean size) in rev-vdW-DF2, 0.49 (43%) in r²SCAN+rVV10, 0.33 (29%) in optB88-vdW and 0.29 (25%) in RPBE. In rev-vdW-DF2, all of them were too strong. RPBE's error is mostly that of NH₃ and two alkanes, which it binds too weakly or not at all. In rev-vdW-DF2, 7 differences between them of over 0.2 eV (0.61 on average) were 25% off, and 100% had the right sign. So rev-vdW-DF2 missed our pass mark (0.2 eV and 25%, with differences under 50% off and 85% right in sign). Trends between faces are barely tested. No measured case had a halogen, a precursor or a large ligand, or was on Mo or a compound.", "That check is of clean faces. Among spectators only two values were checked, water's binding among O on Ru and CO's barrier to burning among O on Rh (with 0.44 of a layer, against the measured 0.5), and the mean absolute error was 0.18 eV (20% of the mean size) in rev-vdW-DF2, 0.33 (37%) in r²SCAN+rVV10, 0.18 (21%) in optB88-vdW and 0.27 (30%) in RPBE. These are too few for a pass.", "A lower arrangement may exist. A fragment that is no step's reactant has seldom had such a start.", "Of 161 random states and tops on covered faces, a search twice as long from another seed found one lower by over 0.1 eV for 29 (18%), by 1.12 eV at most, and only a higher one for 25. It found one for 1 of the 2 that had none.", "In 14 random cases with no spin in the narrower cells, VASP's r²SCAN+rVV10 gave the saddles' heights over their two ends within 0.008 eV of this program's on average (1.0% of their mean size), and 0.04 eV at worst."], "search": "The learned potential PET-MAD relaxed 73 starts, and then 32 changes to the lowest. Some were set aside, as it broke up (4 starts). Another learned potential relaxed the lowest again. DFT relaxed 4 of the proposed structures.", "reaction": "HCOOH(g) → HCOOH*", "its_energy_eV": {"covered": {"rev-vdW-DF2": -0.73, "r²SCAN+rVV10": -0.89, "optB88-vdW": -0.78, "RPBE": -0.03, "range": "0.86 eV, 142% of their mean size (0.16 eV without RPBE)", "signs": "too near zero to tell"}, "clean": {"rev-vdW-DF2": -0.84, "r²SCAN+rVV10": -1.02, "optB88-vdW": -0.86, "RPBE": -0.19}}, "rise_from_the_clean_face_eV": {"rev-vdW-DF2": 0.11, "r²SCAN+rVV10": 0.13, "optB88-vdW": 0.08, "RPBE": 0.15, "range": "0.07 eV, 60% of their mean size (0.05 eV without RPBE)", "signs": "agree"}, "in_rev-vdW-DF2": {"bonded": "O to 1 Ru", "bonded_on_the_clean_face": "O to 1 Ru", "bonds_to_the_slab_Å": {"O1–Ru(s)": [2.21]}, "own_bonds_Å": {"O1–C2": 1.24, "C2–H3": 1.1, "C2–O4": 1.31, "O4–H5": 1.04}, "bader_charge_e": -0.13, "bader_charges_e": {"O1": -1.15, "C2": 1.56, "H3": 0.08, "O4": -1.11, "H5": 0.49}, "work_function_eV": {"the_layer_alone": 3.92, "with_it": 3.69}, "wavenumbers_cm-1": "60 71 96 153 231 286 656 732 952 1147 1279 1350 1585 2499 2972", "to_the_nearest_spectators_Å": ["O1–H(l) 2.92", "O4–H(l) 3.13"], "structure_Å": "O1 0.00 0.00 2.20; C2 -0.02 0.84 3.11; H3 -0.07 0.51 4.16; O4 0.00 2.14 2.98; H5 0.05 2.39 1.97; Ru(s) 0.05 0.29 0.01; H(l) -1.82 -2.28 2.29; H(l) -1.97 4.53 2.54"}, "notes": ["Some of the clean face's values are from a cell of another width."], "run_times": ["a search for a fragment's layers with the learned potential PET-MAD (208 atoms): 3,954 s on 16 vCPUs (AMD EPYC).", "anneals by molecular dynamics, and relaxations with a learned potential, and not DFT (136 atoms): 114 s on one shared H100.", "relaxations with a learned potential, and not DFT, 2 runs (136 to 141 atoms): 2 s each on one shared H100.", "rev-vdW-DF2 relaxation of a slab in our DFT code, 8 runs (136 to 141 atoms): 252 to 645 s each on 16 vCPUs (AMD EPYC, Intel Xeon).", "rev-vdW-DF2 single point on a slab in our DFT code, with a search for lower electronic states, 4 runs (136 to 141 atoms): 80 to 3,473 s each on 16 vCPUs (AMD EPYC, Intel Xeon).", "a search for a fragment's poses with the learned potential PET-MAD (105 atoms): 618 s on 16 vCPUs (AMD EPYC).", "a search for a fragment's poses among spectators with the learned potential PET-MAD (141 atoms): 639 s on 16 vCPUs (AMD EPYC).", "r²SCAN+rVV10 single point on a slab in our DFT code, with a search for lower electronic states, 2 runs (136 to 141 atoms): 437 to 1,229 s each on 16 vCPUs (AMD EPYC, Intel Xeon).", "optB88-vdW single point on a slab in our DFT code, with a search for lower electronic states, 2 runs (136 to 141 atoms): 120 to 187 s each on 16 vCPUs (AMD EPYC).", "RPBE single point on a slab in our DFT code, with a search for lower electronic states, 2 runs (136 to 141 atoms): 109 to 158 s each on 16 vCPUs (AMD EPYC, Intel Xeon).", "rev-vdW-DF2 force constants of an adsorbate by finite differences in our DFT code (141 atoms): 1,373 s on 16 vCPUs (AMD EPYC)."]}